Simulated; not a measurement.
{"formula": "Sc4Bi3Te", "space_group": "Cmmm", "property": "relaxed structure and formation energy", "method": {"name": "r²SCAN+rVV10", "program": "our DFT code", "known_error": "On compounds with a large volume per atom in our tests, it missed measured formation enthalpies by 0.06 eV per atom and volumes by 1.7% on average. Its competing phases and elements may have used one too. Put on one zero, their energies agreed within 0.13 meV per atom in nine of ten, but about one magnetic run in fifty ended in another state."}, "notes": ["A learned potential took the relaxation's first steps, and DFT finished it. No distortion of lower symmetry was looked for, except any that an order of spins or orbitals brings, so the crystal may be unstable against one.", "The values with spin–orbit coupling rest on a further run, with no atom moved. All the others leave it out. In our tests on six compounds, our DFT code and VASP differed by 0.01 eV per atom on average in the coupling's effect on the formation energy.", "The hull is built from a list of measured and predicted phases of these elements, in the same method. Most of those were relaxed by a learned potential and then loosely by DFT, which in a few left the potential's cell as it was.", "In our tests the cohesive energies of 22 transition metals missed by 0.4 eV per atom on average, and a compound carries its elements' errors in proportion.", "Without spin–orbit coupling, which lowers free atoms of Tl, Pb, Bi and Po, the cohesive energy is too high.", "The states at the Fermi level are averaged over about 0.1 eV.", "A label such as Sc1 counts that element's sites, in the structure's order.", "The formation energy is relative to hcp Sc (ferromagnetic in r²SCAN+rVV10, unlike the real metal; the moments lower it by about 40 meV per atom), rhombohedral Bi and trigonal Te.", "Our list of phases has no other structure of this formula, so none was compared."], "values": {"formation_energy_eV_per_atom": -0.983, "energy_above_hull_meV_per_atom": 13, "cohesive_energy_eV_per_atom": 4.36, "band_gap_eV": 0.0, "states_at_fermi_level_per_eV_per_atom": 0.31, "unenhanced_sommerfeld_coefficient_mJ_per_K2_per_mol_of_atoms": 0.74, "density_g_per_cm3": 7.36, "volume_Å3_per_atom": 26.36, "magnetic_order": "none", "formation_energy_with_spin_orbit_eV_per_atom": -0.966, "band_gap_with_spin_orbit_eV": 0.0, "states_at_fermi_level_with_spin_orbit_per_eV_per_atom": 0.34, "dimensions_of_bonding": 3, "is_polar": false, "nearest_neighbours_Å": {"Sc–Bi": 2.96, "Sc–Te": 2.99}, "neighbours": {"Sc1": "4 Bi (2 at 2.96 and 2 at 2.98 Å) and 2 Te at 2.99 Å", "Sc2": "5 Bi (1 at 2.97 and 4 at 2.98 Å) and 1 Te at 2.99 Å", "Bi1": "6 Sc (4 at 2.96 and 2 at 2.97 Å) [octahedron]", "Bi2": "6 Sc at 2.98 Å [octahedron]", "Te": "6 Sc at 2.99 Å [TeSc₆ octahedron]"}, "lowest_mixture_of_other_formulas": [{"formula": "Sc2BiTe", "space_group": "Pbcm", "share_of_atoms": 0.5, "formation_energy_eV_per_atom": -1.129, "structure_is_from": "OQMD"}, {"formula": "ScBi", "space_group": "P6_3/mmc", "share_of_atoms": 0.5, "formation_energy_eV_per_atom": -0.864, "structure_is_from": "our own calculations"}], "energy_above_that_mixture_meV_per_atom": 13}, "structure": {"cell": {"a": 8.417, "b": 11.905, "c": 4.209}, "sites": [["Sc", "4g", 0.2523, 0, 0], ["Sc", "4j", 0, 0.2509, 0.5], ["Bi", "2c", 0.5, 0, 0.5], ["Bi", "4e", 0.25, 0.25, 0], ["Te", "2d", 0, 0, 0.5]], "relaxed_in": "r²SCAN+rVV10", "before_relaxation": {"source": "a calculated one from the Alexandria database", "space_group": "Cmmm", "cell": {"a": 8.475, "b": 11.981, "c": 4.244}, "sites": [["Sc", "4g", 0.2509, 0, 0], ["Sc", "4j", 0, 0.2501, 0.5], ["Bi", "2c", 0.5, 0, 0.5], ["Bi", "4e", 0.25, 0.25, 0], ["Te", "2d", 0, 0, 0.5]]}}, "notes_on_the_results": {"notes": ["The relaxed crystal is itself among the listed phases, one from Alexandria.", "No lower state came from starting with parallel spins."]}, "run_times": {"relaxation_and_ground_state": ["Our DFT code, r²SCAN+rVV10 single point, 5 runs (8 atoms): from 7 s (54 k-points, spin-polarised) to 15 s (432 k-points) on 4 vCPUs, summing to 49 s.", "Our DFT code, r²SCAN+rVV10 relaxation (8 atoms, 225 k-points, 5 steps): 12 s on 4 vCPUs (AMD EPYC 9R45).", "Our DFT code, r²SCAN+rVV10 single point with band energies (8 atoms, 240 k-points, bands at 188 k-points): 30 s on 4 vCPUs (Intel Xeon 6975P-C).", "Our DFT code, r²SCAN+rVV10 single point with density of states (8 atoms, 96 k-points, 768-point k-mesh for the density of states): 15 s on 4 vCPUs (AMD EPYC).", "Our DFT code, r²SCAN+rVV10+SOC single point with density of states (8 atoms, 96 k-points, 768-point k-mesh for the density of states): 18 s on 16 vCPUs (AMD EPYC).", "Together these used 12 vCPU-minutes."]}}